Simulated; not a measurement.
{"formula": "Cs2AgPuI6", "space_group": "C2/m", "property": "effective masses", "method": {"name": "r²SCAN+rVV10 without spin–orbit coupling or phonons, as the bare bands' conductivity masses, averaged over each edge's carriers at 300 K", "program": "The DFT code and BoltzTraP2 26.3.1"}, "notes": ["A carrier's mass is the harmonic mean over directions.", "The distance to the next band is the least at one k-point, among the states within 0.1 eV of the edge.", "A density-of-states mass is that of one band with both spins which would hold as many carriers.", "The moments are held in their order, which a real crystal may have lost at 300 K. Another order, even of nearly the same energy, can halve or double a heavy mass.", "Values are capped at 50 mₑ. A heavier mass is only rough, and the interpolation's noise can make it far too light.", "In reality an actinide's 5f bands are much changed by spin–orbit coupling and by correlation, which are left out, so the figures for any edge that is made of them are only a rough guide.", "Coordinates of k are in the reciprocal axes of the conventional cell.", "The remaining notes are on the crystal's structure and ground state.", "A partly filled 5f shell has several states in r²SCAN, and a calculation can end in one that is up to 0.1 eV per atom above the lowest, with another gap and another ranking of the magnetic orders. An order of the 5f electrons can distort a crystal far more here than it really does: in our tests it strained a cubic one by 3.5%.", "r²SCAN puts the filled 5f levels of plutonium too high and the empty ones too low, so the real gap may be much wider than r²SCAN's, as it was by 1.5 to 2 eV in our tests of three dioxides.", "With spin–orbit coupling a gap in r²SCAN+rVV10 is usually too narrow, so it needn't be nearer the real one than the gap without.", "r²SCAN+rVV10 can choose the wrong magnetic order, or give one to a crystal that really has none."], "caution": "Some of these results are doubtful; see the notes after them.", "structure": {"cell": {"a": 14.445, "b": 8.383, "c": 7.047, "beta": 91.87}, "sites": [["Cs", "4i", 0.3346, 0, 0.2521], ["Ag", "2a", 0, 0, 0], ["Pu", "2c", 0, 0, 0.5], ["I", "4i", 0.1722, 0, 0.7706], ["I", "8j", 0.0869, 0.2593, 0.254]], "relaxed_in": "r²SCAN+rVV10", "starting_structure": "a calculated one from the Alexandria database"}, "values": {"electron_mass_mₑ": 15, "electron_masses_by_direction_mₑ": {"along a": 9.2, "along b": 12, "normal to the ab plane": "over 50"}, "electron_density_of_states_mass_mₑ": 11, "effective_density_of_conduction_states_at_300_K_per_cm3": 8.6e+20, "conduction_bottom_at": "zone-boundary point k = (0.5, 0.5, 0)", "distance_to_the_next_conduction_band_of_its_spin_eV": 0.0, "distance_to_the_conduction_bottom_of_the_other_spin_eV": 1.54, "hole_mass_mₑ": "over 50", "hole_masses_by_direction_mₑ": {"along c": "over 50", "along b": "over 50", "normal to the bc plane": "over 50"}, "hole_density_of_states_mass_mₑ": 16, "effective_density_of_valence_states_at_300_K_per_cm3": 1.5e+21, "valence_top_at": "zone-boundary point k = (0.5, 0.5, −0.5)", "distance_to_the_next_valence_band_of_its_spin_eV": 0.04, "distance_to_the_valence_top_of_the_other_spin_eV": 0.45}, "ground_state": {"method": "r²SCAN+rVV10", "program": "dft", "energy_above_hull_meV_per_atom": 0, "magnetic_order": "ferromagnetic", "kind_of_order_is_decided_in_this_method": false}, "notes_on_the_results": {"notes": ["Electrons, whose edge lies at the zone-boundary point k = (0.5, 0.5, 0): 9.15 mₑ along a, 11.9 along b and 90 normal to the ab plane, with a harmonic mean of 14.7. Their density-of-states mass, that of one band with both spins which would hold as many carriers as all their valleys do, is 10.5 mₑ. At the edge's own wavevector, the next band of its spin lies 0.10 eV higher. Among the states within 0.1 eV of the edge, that vertical distance falls to zero. The other spin's edge lies about 1.54 eV higher.", "Holes, whose edge lies at the zone-boundary point k = (0.5, 0.5, −0.5): 89 mₑ along c, 130 along b and 1100 normal to the bc plane, with a harmonic mean of 150. Their density-of-states mass, that of one band with both spins which would hold as many carriers as all their valleys do, is 15.5 mₑ. At the edge's own wavevector, the next band of its spin lies 0.10 eV lower. Among the states within 0.1 eV of the edge, that vertical distance falls to about 0.04 eV. The other spin's edge lies about 0.45 eV lower.", "The gap of these bands, 1.02 eV, is well under HSE06's, 2.64, so their edges may be other states than the real ones, or have other shapes.", "The remaining notes are on the crystal's structure and ground state.", "The crystal's relaxation began in space group P-3m1 with 10 atoms in the primitive cell, and didn't keep that symmetry.", "The ground state's moments on plutonium are the spins alone, without the orbital moments that spin–orbit coupling brings. The real moments on plutonium, and their order, may be quite different, or they may vanish.", "The magnetic order is undecided, since the lowest states are too close to rank with confidence."], "on_the_method": {"known_error": "We have no test on magnets or on bands as narrow as its electrons' and holes', whose masses depend strongly on the functional, and whose real carriers often hop as small polarons."}}, "run_times": {"this_property": ["r²SCAN+rVV10 single point with band energies, 5 runs (10 atoms, 90 k-points, spin-polarised): from 62 s (bands at 123 k-points) to 5.1 min (bands at 320 k-points) on 16 vCPUs, summing to 17 min.", "BoltzTraP2, band interpolation and Boltzmann transport (10 atoms, 8 bands, 383 irreducible k-points): 3 s on 4 vCPUs (AMD EPYC).", "Together these used 4.5 vCPU-hours."]}}